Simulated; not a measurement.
{"fragment": "SiF3", "formula": "SiF3", "face": "IrSi(011)", "about": "Part of a network of reactions for the thermal atomic layer deposition of IrSi on itself. The slab was cut from the crystal at rev-vdW-DF2's lattice (a = 5.556, b = 3.295, c = 6.265 Å), and is 7.4 Å thick, with its lowest 50% of atoms held and Si outermost. In rev-vdW-DF2 it had the lowest surface energy, by only 1 to 3%, of 38 endings of 9 low-index faces that aren't polar, each in its smallest cell, at chemical potentials midway between those of the film's equilibria with its two neighbouring solids. In rev-vdW-DF2's tests of this slab with Cl, CO and an adatom, a finer k-mesh than the energies' moved an energy of adsorption by up to 0.03 eV (1.6%), and more held layers by 0.07 eV (4.1%), where the percentages are of those energies' mean size.", "method": "Plane-wave PAW DFT. rev-vdW-DF2 made the structures and vibrations, from starts that learned potentials proposed, and r²SCAN+rVV10, optB88-vdW and RPBE are single points on those structures. optB88-vdW is close kin to rev-vdW-DF2, so their agreement shows little, and RPBE has no dispersion, so it binds large fragments too weakly. A star marks what is adsorbed. Each fragment is alone in its cell on a clean face, where a film that grows is crowded and rough. Energies are electronic, with no zero-point energy unless they say so. The slab is Ir48Si48, with its lowest 48 atoms held, in a cell of 1.57 nm² by 22.5 Å, with a dipole correction. Its k-mesh is 2×2 shifted for structures and 2×2 shifted for energies, which are extrapolated from a Gaussian smearing of 0.2 eV. Each energy had a search for lower electronic states. rev-vdW-DF2's also tested for a magnet, and the other methods have spin only where it found one. Free molecules and solids were relaxed in rev-vdW-DF2 too, in cells and meshes of their own, and each method has one cutoff for them and the slab. Atoms count as bonded within 1.22 times the sum of their covalent radii plus 0.1 Å, and hollows of different stacking aren't told apart. Wavenumbers are with the slab held still, so by the reduced mass the stretch of a bond to one of its atoms is too low, by up to about half where that atom is much the lighter.", "search": "The learned potential PET-MAD relaxed 112 starts, which were made by docking it at random sites. It then tried 64 changes to the lowest. Another learned potential relaxed 144 more starts. DFT relaxed 5 of the proposed structures.", "known_errors": ["Against 9 binding energies of H, O and small molecules on Ru, Rh and Ir, derived from measurements, the mean absolute error was 0.33 eV (29% of the mean size) in rev-vdW-DF2, 0.49 (43%) in r²SCAN+rVV10, 0.33 (29%) in optB88-vdW and 0.29 (25%) in RPBE. In rev-vdW-DF2, all of them were too strong. RPBE's error is mostly that of NH₃ and two alkanes, which it binds too weakly or not at all. In rev-vdW-DF2, 7 differences between them of over 0.2 eV (0.61 on average) were 25% off, and 100% had the right sign. So rev-vdW-DF2 missed our pass mark (0.2 eV and 25%, with differences under 50% off and 85% right in sign). Trends between faces are barely tested. No measured case had a halogen, a precursor or a large ligand, or was on Mo or a compound.", "A random 75 early fragments were searched again, about three times as hard and from another seed. In rev-vdW-DF2 that found a state over 0.1 eV lower (3% of a mean formation energy) in 6 of them, by at most 0.8 eV. The larger ones among them had had about 50 to 65 starts on PET-MAD, where later ones have 112."], "first_starts_that_became_something_else_on_PET-MAD": {"SiF2* + F*": 18}, "formation_energy_eV": {"reaction": "3 HF(g) + SiH4(g) → SiF3* + 3.5 H2(g)", "rev-vdW-DF2": -5.07, "r²SCAN+rVV10": -5.56, "optB88-vdW": -5.23, "RPBE": -4.1, "range": "1.46 eV, 29% of their mean size (0.49 eV without RPBE)", "signs": "agree"}, "in_rev-vdW-DF2": {"bonded": "Si to 1 Ir", "bonds_to_the_slab_Å": {"Si2–Ir(s)": [2.33]}, "own_bonds_Å": {"F1–Si2": 1.61, "Si2–F3": 1.61, "Si2–F4": 1.61}, "bader_charge_e": 0.23, "bader_charges_e": {"F1": -0.86, "Si2": 2.81, "F3": -0.86, "F4": -0.86}, "work_function_eV": {"clean": 4.95, "with_it": 5.38}, "d_band_centre_of_the_bonded_atoms_when_clean_eV": -2.08, "largest_move_of_a_slab_atom_Å": 0.29, "wavenumbers_cm-1": "37 49 57 174 180 192 294 309 436 769 839 850", "poses_and_their_eV_above_it_on_the_structures_mesh": [["Si to 1 Ir", 0.0], ["F to 1 Si; Si to 1 Ir and 1 Si", 0.08]], "structure_Å": "F1 0.00 0.00 2.15; Si2 -1.43 -0.59 1.70; F3 -2.46 0.18 2.68; F4 -1.44 -2.09 2.26; Ir(s) -2.02 -0.31 -0.54"}, "run_times": ["a search for a fragment's poses with the learned potential PET-MAD (100 atoms): 528 s on 16 vCPUs (AMD EPYC).", "relaxations with a learned potential, and not DFT (100 atoms): 18 s on one shared H100.", "rev-vdW-DF2 relaxation of a slab, 6 runs (96 to 100 atoms): 55 to 457 s each on 16 vCPUs (AMD EPYC, Intel Xeon).", "rev-vdW-DF2 single point on a slab, with a search for lower electronic states, 4 runs (96 to 100 atoms): 24 to 246 s each on 16 vCPUs (AMD EPYC).", "r²SCAN+rVV10 single point on a slab, with a search for lower electronic states, 2 runs (96 to 100 atoms): 126 to 149 s each on 16 vCPUs (AMD EPYC).", "optB88-vdW single point on a slab, with a search for lower electronic states, 2 runs (96 to 100 atoms): 24 to 41 s each on 16 vCPUs (AMD EPYC).", "RPBE single point on a slab, with a search for lower electronic states, 2 runs (96 to 100 atoms): 22 to 39 s each on 16 vCPUs (AMD EPYC, Intel Xeon).", "rev-vdW-DF2 force constants of an adsorbate by finite differences in the DFT code (100 atoms): 444 s on 16 vCPUs (AMD EPYC)."]}